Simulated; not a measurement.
{"formula": "Na3PuI6", "space_group": "C2", "property": "Bader charges", "method": {"name": "r²SCAN+U (U = 1 eV on Pu), with Bader's analysis of the density", "program": "our DFT code", "known_error": "In our tests on over 100 crystals, our DFT code's and VASP's mean charges of an element differed by 0.01 e in the median, and by about 0.3 e at most, in perchlorates, where our DFT code's match a calculation with all the electrons."}, "notes": ["A Bader charge is not an oxidation state: in a salt it's usually smaller, and in an alloy it also counts how the atoms share the space.", "Our own script averages the atoms' charges, and gives any maximum of the density on a bond between two like atoms of a non-metal or metalloid to those atoms.", "The values leave out spin–orbit coupling.", "The remaining notes are on the crystal's structure and ground state.", "r²SCAN+U can choose the wrong magnetic order, or give one to a crystal that really has none."], "caution": "The crystal's structure or ground state is in some doubt; see the notes after the results.", "values": {"mean_charges_e": {"Na": 0.87, "Pu": 1.81, "I": -0.74}, "mean_basin_volumes_Å3": {"Na": 10.4, "Pu": 22.9, "I": 56.4}}, "structure": {"cell": {"a": 7.931, "b": 13.654, "c": 7.897, "beta": 109.85}, "sites": [["Na", "2a", 0, 0, 0], ["Na", "2a", 0, 0.3341, 0], ["Na", "2b", 0, 0.8356, 0.5], ["Pu", "2a", 0, 0.6656, 0], ["I", "4c", 0.2394, 0.8281, 0.2452], ["I", "4c", 0.2413, 0.6688, 0.7603], ["I", "4c", 0.2454, 0.5032, 0.2409]], "relaxed_in": "r²SCAN+U (U = 1 eV on Pu)", "starting_structure": "a calculated one, made by putting other elements into a structure from the Materials Project or the Crystallography Open Database and relaxing it with the learned potential PET-OMat"}, "ground_state": {"method": "r²SCAN+U", "program": "our DFT code", "energy_above_hull_meV_per_atom": 3, "magnetic_order": "ferromagnetic", "kind_of_order_is_decided_in_this_method": false}, "notes_on_the_results": {"notes": ["The basins leave out 2% of the cell, where the density is under 0.001 electrons per bohr³.", "The remaining notes are on the crystal's structure and ground state.", "The ground state's moments on plutonium are the spins alone, without the orbital moments that spin–orbit coupling brings. The real moments on plutonium, and their order, may be quite different, or they may vanish.", "The magnetic order is undecided, since the lowest states are too close to rank with confidence. The spins lie 7.9 Å or more apart and hardly couple, so they would be paramagnetic at all but the lowest temperatures.", "The gap depends on the order: in r²SCAN+U and on the same k-points, another state, with opposed spins and no net moment, has a gap that is 0.12 eV wider."]}, "run_times": {"this_property": ["Our DFT code, r²SCAN+U single point with Bader charges (10 atoms, 120 k-points, spin-polarised): 1.9 min on 16 vCPUs (Intel Xeon)."]}}